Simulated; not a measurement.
{"formula": "Ca5MnP4", "space_group": "Cm", "property": "phonon spectrum", "method": {"name": "harmonic phonons by finite displacements in r²SCAN", "program": "The DFT code for the forces and phonopy 4.13 for the dynamical matrices, with our own scripts for the force constants, their interpolation and the sums", "known_error": "In our tests of r²SCAN on magnetic insulators, mostly with a U, the highest optical frequency at Γ, without any longitudinal shift, was typically 1% from the measured one and at worst 35% (17 crystals), and the entropy, which lacks the spins' part, up to 22% too low (4). Those tests had phonopy's usual interpolation, and not this one, which hasn't been tested against measurement. It's least sure for the softest sound waves, which it can make too stiff or too soft, and so for the displacements, above all in layers, chains or molecules."}, "notes": ["The force constants are from frozen waves at 8 distinct wavevectors, on a superlattice that is at least 8 Å across.", "Its magnetic state has less symmetry than its space group, as has any distortion that comes with it, which can split modes, and where it makes two kinds of one named point, the softer is listed.", "The LO–TO splitting is from Born charges and ε∞ found by perturbation theory with PBEsol+U, on the crystal as relaxed in PBEsol+U, with a U of 3.9 eV on Mn, so the longitudinal modes and the highest frequency are less sure than the rest.", "The optical frequencies at Γ are without the shift of the longitudinal modes.", "On a superlattice under 10 Å across the displacements may be off by 5% or more, since it has few of the long waves on which they rest.", "The sums over the modes are given whether or not the crystal survives to each temperature, and leave out anharmonicity, thermal expansion and the spins' part.", "An instability between the calculated wavevectors could be missed, as could a weak one to a uniform strain.", "The Debye temperature is that of a Debye spectrum with the same mean frequency, and can lie far from the usual one, which rests on the sound waves.", "Wavevectors q are in the reciprocal axes of the conventional cell.", "The remaining notes are on the crystal's structure and ground state.", "r²SCAN can choose the wrong magnetic order, or give one to a crystal that really has none."], "caution": "The crystal's structure or ground state is in some doubt; see the notes after the results.", "structure": {"cell": {"a": 16.118, "b": 4.218, "c": 7.251, "beta": 92.06}, "sites": [["Ca", "2a", 0, 0, 0], ["Ca", "2a", 0.0786, 0, 0.4904], ["Ca", "2a", 0.2328, 0, 0.8477], ["Ca", "2a", 0.4344, 0, 0.6475], ["Ca", "2a", 0.8263, 0, 0.3218], ["Mn", "2a", 0.6303, 0, 0.1444], ["P", "2a", 0.2041, 0, 0.2357], ["P", "2a", 0.4816, 0, 0.2786], ["P", "2a", 0.5981, 0, 0.8017], ["P", "2a", 0.8468, 0, 0.7522]], "relaxed_in": "r²SCAN", "starting_structure": "a calculated one from the Open Quantum Materials Database"}, "values": {"has_imaginary_modes": false, "highest_frequency_cm-1": 374, "optical_frequencies_at_gamma_cm-1": [78, 113, 118, 123, 124, 133, 139, 151, 158, 160, 165, 174, 178, 186, 193, 213, 215, 216, 234, 242, 259, 276, 278, 286, 298, 319, 354], "highest_longitudinal_frequency_at_gamma_cm-1": 374, "frequencies_at_zone_boundary_cm-1": {"q = (1, 0, 1/2)": [43, 52, 70, 91, 92, 115, 123, 129, 139, 146, 153, 154, 164, 165, 181, 186, 189, 193, 202, 210, 212, 212, 250, 273, 277, 281, 308, 322, 334, 354], "q = (0, 0, 1/2)": [46, 68, 73, 86, 92, 94, 116, 121, 129, 142, 149, 160, 165, 166, 172, 175, 186, 192, 198, 213, 236, 242, 250, 259, 277, 285, 307, 317, 331, 354], "q = (1, 0, 0)": [57, 59, 76, 79, 91, 95, 125, 128, 131, 144, 149, 154, 166, 172, 172, 181, 191, 197, 202, 214, 236, 241, 249, 261, 272, 277, 283, 323, 343, 354], "q = (1/2, 1/2, 1/2)": [58, 78, 96, 111, 113, 125, 128, 139, 140, 148, 154, 160, 171, 174, 182, 188, 193, 205, 222, 225, 233, 240, 243, 253, 275, 281, 286, 297, 327, 353], "q = (1/2, 1/2, 0)": [63, 91, 99, 114, 118, 124, 130, 135, 141, 146, 165, 167, 172, 180, 183, 184, 192, 202, 211, 219, 226, 231, 240, 252, 273, 284, 288, 296, 327, 357]}, "dispersion_cm-1": {"(ζ, 0, 0)": {"ζ = 0": [0, 0, 0, 80, 113, 118, 123, 124, 134, 139, 151, 160, 162, 167, 178, 183, 186, 199, 215, 216, 225, 236, 245, 261, 278, 278, 295, 311, 337, 354], "ζ = 1/2*": [35, 35, 57, 79, 98, 109, 125, 128, 135, 142, 149, 160, 162, 171, 176, 181, 189, 197, 205, 214, 233, 240, 245, 262, 276, 277, 286, 319, 340, 354], "ζ = 1": [57, 59, 76, 79, 91, 95, 125, 128, 131, 144, 149, 154, 166, 172, 172, 181, 191, 197, 202, 214, 236, 241, 249, 261, 272, 277, 283, 323, 343, 354]}, "(0, ζ, 0)": {"ζ = 0": [0, 0, 0, 78, 115, 118, 123, 124, 133, 142, 151, 158, 160, 165, 174, 179, 187, 193, 213, 216, 234, 242, 248, 259, 276, 286, 298, 303, 319, 374], "ζ = 1/2*": [63, 89, 102, 115, 119, 121, 127, 136, 144, 146, 162, 168, 174, 181, 183, 184, 195, 198, 212, 219, 227, 231, 240, 252, 273, 285, 287, 296, 327, 357], "ζ = 1": [57, 59, 76, 79, 91, 95, 125, 128, 131, 144, 149, 154, 166, 172, 172, 181, 191, 197, 202, 214, 236, 241, 249, 261, 272, 277, 283, 323, 343, 354]}, "(0, 0, ζ)": {"ζ = 0": [0, 0, 0, 91, 113, 119, 123, 124, 135, 139, 151, 159, 160, 168, 178, 181, 186, 196, 214, 215, 222, 234, 242, 269, 278, 284, 298, 312, 329, 354], "ζ = 1/4*": [36, 42, 49, 90, 107, 108, 116, 116, 132, 142, 150, 160, 162, 164, 177, 181, 189, 193, 208, 214, 227, 235, 244, 267, 277, 283, 305, 313, 330, 354], "ζ = 1/2": [46, 68, 73, 86, 92, 94, 116, 121, 129, 142, 149, 160, 165, 166, 172, 175, 186, 192, 198, 213, 236, 242, 250, 259, 277, 285, 307, 317, 331, 354]}}, "density_of_states": {"bin_width_cm-1": 20, "percent_of_modes": [0, 0, 2, 4, 5, 7, 9, 9, 11, 10, 8, 8, 6, 4, 7, 3, 3, 2, 2]}, "mean_frequency_cm-1": 190, "mean_frequency_by_element_cm-1": {"Ca": 173, "Mn": 161, "P": 220}, "debye_temperature_of_the_mean_frequency_K": 365, "widest_gap_cm-1": 8, "branch_groups": [{"branches": 29, "range_cm-1": [0, 345], "kinetic_energy_percent": {"Ca": 50, "P": 39, "Mn": 10}}, {"branches": 1, "range_cm-1": [353, 374], "kinetic_energy_percent": {"P": 64, "Ca": 36}}], "zero_point_energy_meV_per_atom": 35.4, "vibrational_free_energy_meV_per_atom": {"50 K": 35, "100 K": 32, "200 K": 16, "298 K": -11, "600 K": -135, "1000 K": -359}, "vibrational_entropy_J_per_K_mol_atoms": {"50 K": 2.4, "100 K": 9.1, "200 K": 21.6, "298 K": 30.4, "600 K": 47.1, "1000 K": 59.7}, "isochoric_heat_capacity_J_per_K_mol_atoms": {"50 K": 5.5, "100 K": 14.1, "200 K": 21.1, "298 K": 23.0, "600 K": 24.4, "1000 K": 24.8}, "isochoric_specific_heat_at_298_K_J_per_g_K": 0.608, "mean_on_site_force_constant_N_per_m": {"Ca": 83, "Mn": 97, "P": 99}, "rms_displacement_along_one_axis_at_298_K_Å": {"Ca": 0.111, "Mn": 0.098, "P": 0.102}, "rms_displacement_along_one_axis_at_0_K_Å": {"Ca": 0.055, "Mn": 0.048, "P": 0.055}, "rms_displacement_by_axis_at_298_K_Å": {"Ca": {"a": 0.113, "b": 0.101, "c": 0.12}, "Mn": {"a": 0.1, "b": 0.091, "c": 0.102}, "P": {"a": 0.101, "b": 0.09, "c": 0.115}}}, "ground_state": {"method": "r²SCAN", "program": "dft", "energy_above_hull_meV_per_atom": 52, "magnetic_order": "antiferromagnetic"}, "notes_on_the_results": {"notes": ["For the interpolation, each force constant, apart from the dipoles' part, which is summed by Ewald's method, is shared among its pair's periodic images, with weights that fall as the seventh power of their distance, and the shares are then adjusted to meet Born and Huang's conditions of rotational invariance and zero stress. That leaves the modes at the superlattice's own wavevectors as they were calculated.", "The zone's boundary is listed only where a wave doubles the cell. The softest mode there has 72% of its kinetic energy on Ca and 21% on P. Ca moves furthest.", "The forces are those of its calculated antiferromagnetic order at 0 K.", "The dispersion's lines are in the reciprocal axes of the conventional cell, and run from Γ up to the wave that doubles the primitive cell. A point with * is interpolated, which is least sure for the lowest branches, and can make a real mode imaginary, or an imaginary one real. At ζ = 0 the longitudinal modes have their shift for that direction. On a superlattice under 10 Å across, a low mode with * can be off by half or more, as one was in our test of HfVGe. The moments make some equivalent directions unlike. Each line is only one of those, and its indices don't say which.", "The remaining notes are on the crystal's structure and ground state.", "Without a U, the gap in r²SCAN of a compound with moments on an open d shell can be several times too narrow."]}, "run_times": {"this_property": ["r²SCAN single point, 280 runs (spin-polarised): from 13 s (20 atoms, 64 k-points) to 2.5 min (40 atoms, 32 k-points) on 16 vCPUs, summing to 5.3 h.", "PBEsol+U single point (20 atoms, 24 k-points, spin-polarised): 29 s on 4 vCPUs (Intel Xeon).", "PBEsol+U single point (20 atoms, 90 k-points, spin-polarised): 26 s on 16 vCPUs (Intel Xeon).", "PBEsol+U relaxation (20 atoms, 24 k-points, spin-polarised, 6 steps): 15 s on 16 vCPUs (Intel Xeon).", "PBEsol+U single point with band energies, 3 runs (20 atoms, 90 k-points, spin-polarised): from 44 s (bands at 30 k-points) to 2.4 min (bands at 107 k-points) on 16 vCPUs (Intel Xeon), summing to 4.2 min.", "PBEsol+U DFPT permittivity and Born charges with their ground state (20 atoms, 54 k-points, further k-points of its own for the field's response, spin-polarised): 3.9 min on 16 vCPUs (Intel Xeon).", "phonopy, phonon spectrum and thermal properties from given force constants (10 atoms): 3 s on 4 vCPUs (AMD EPYC).", "phonopy, phonon spectrum and thermal properties from given force constants (10 atoms): 15 s on 1 vCPU (Intel Xeon).", "phonopy, phonon density of states from given force constants (10 atoms): 6 s on 1 vCPU (Intel Xeon).", "phonopy, phonon dispersion from given force constants (10 atoms): 1 s on 1 vCPU (Intel Xeon).", "Together these used 88 vCPU-hours."]}}